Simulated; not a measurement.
{"formula": "Sr2Sn", "space_group": "Pnma", "property": "core-level shift in X-ray photoemission", "of": {"line": "Sn 3d", "reference": "white tin, in space group 141"}, "method": {"name": "r²SCAN without spin–orbit coupling, with a core electron taken out of one atom in a supercell of 48 atoms, and the valence electrons relaxed (ΔSCF). Our own script subtracts the reference crystal's result", "program": "VASP 6.6.1, with our DFT code and pydefect 0.10.1 for a charged supercell's images", "known_error": "In our tests on 31 lines of mostly covalent crystals with a gap and no oxygen or halogen, it missed the measured shifts by 0.3 eV on average, usually too high, and by about 0.9 in diamond, AlN and ZnS, while in ionic oxides most shifts were about 1 eV too high."}, "notes": ["The hole leaves the supercell charged. The screening part includes a correction of +0.13 eV for its periodic images, with the electrons' permittivity of 13.1 to 14.0 that our DFT code gives in r²SCAN.", "Counted from the valence band's top, as the known error's measurements of such crystals are too, a shift tells as much of that top as of the atom's charge. Counted from the Fermi level, as most spectra are, the line would lie higher by up to that top's real distance from the conduction band. The top is r²SCAN's, whose error differs between kinds of state, so a small shift between two crystals with unlike tops may be the functional's.", "A positive shift is a higher binding energy than the reference's. The initial-state part is from the level's depth in the ground state, and the screening part is positive where the hole is screened less well than in the reference. Satellites, vibrations and surfaces are left out.", "The level's depth is from the crystal's own cell, and the screening part from two runs of the supercell with the same settings, with the hole and without. There the hole's atom is a species of its own, and the others may have softer PAW files.", "The reference was calculated at its measured structure."], "caution": "The crystal's structure or ground state is in some doubt; see the notes after the results.", "structure": {"cell": {"a": 8.462, "b": 5.377, "c": 10.102}, "sites": [["Sr", "4c", 0.0205, 0.25, 0.1793], ["Sr", "4c", 0.1544, 0.25, 0.5745], ["Sn", "4c", 0.2518, 0.25, 0.8941]], "relaxed_in": "r²SCAN", "starting_structure": "a measured one from the Crystallography Open Database"}, "values": {"binding_energy_from_the_valence_band_top_eV": 483.84, "binding_energy_shift_eV": -1.06, "initial_state_part_eV": -1.39, "screening_part_eV": 0.33, "counted_from": "the valence band's top", "reference_counted_from": "the Fermi level"}, "ground_state": {"method": "r²SCAN", "program": "our DFT code", "energy_above_hull_meV_per_atom": 0, "magnetic_order": "none"}, "notes_on_the_results": {"notes": ["The remaining notes are on the crystal's structure and ground state.", "Learned potentials relaxed some other structures of this formula and put them higher, and DFT didn't calculate them, so one may still be lower.", "At its size, the gap in r²SCAN is typically 20 to 40% too narrow, by our tests, and can be under half the real one."]}, "run_times": {"this_property": ["Our DFT code, r²SCAN DFPT permittivity and Born charges with their ground state (12 atoms, 90 k-points, further k-points of its own for the field's response): 91 s on 16 vCPUs (AMD EPYC).", "pydefect, image-charge correction: 2 s on 4 vCPUs (AMD EPYC).", "Its runs, timed or not, include those on its reference."]}}